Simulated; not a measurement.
{"formula": "AuZnBi", "space_group": "R-3m", "property": "band gap", "method": {"name": "HSE06, without phonons or spin–orbit coupling, but for the values that name the coupling", "program": "dft", "known_error": "In our tests HSE06 closed several narrow gaps, of up to 0.3 eV, and an optical one of 0.75 eV. A zero can also be false where the real crystal has a lower symmetry."}, "structure": {"cell": {"a": 4.255, "c": 26.334}, "sites": [["Au", "6c", 0, 0, 0.1016], ["Zn", "6c", 0, 0, 0.1988], ["Bi", "6c", 0, 0, 0.3795]], "relaxed_in": "r²SCAN+rVV10", "starting_structure": "a calculated one from the Alexandria database"}, "values": {"band_gap_eV": 0.0, "band_gap_with_spin_orbit_eV": 0.0}, "ground_state": {"method": "r²SCAN+rVV10", "program": "dft", "energy_above_hull_meV_per_atom": 110, "band_gap_eV": 0.0, "band_gap_with_spin_orbit_eV": 0.0, "magnetic_order": "none"}, "notes_on_the_results": {"notes": ["When HSE06 is made self-consistent with spin–orbit coupling, there is still no gap."]}, "run_times": {"this_property": ["HSE06 single point with band energies (6 atoms, 100 k-points, bands at 6 k-points): 21 s on 16 vCPUs (AMD EPYC).", "r²SCAN+SOC single point with band energies (6 atoms, 242 k-points, with a search for the band edges over many further k-points): 17 s on 16 vCPUs (AMD EPYC).", "HSE06+SOC single point with band energies (6 atoms, 100 k-points, bands at 3 k-points): 2.5 min on 16 vCPUs (AMD EPYC).", "r²SCAN single point, 2 runs (6 atoms): 5 s (81 k-points) and 14 s (722 k-points) on 4 vCPUs (AMD EPYC).", "r²SCAN single point with band energies (6 atoms, 392 k-points, bands at 180 k-points): 21 s on 4 vCPUs (AMD EPYC).", "Together these used 53 vCPU-minutes."]}}